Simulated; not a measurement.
{"formula": "Sc6CO3N2", "space_group": "C2/m", "property": "band gap", "method": {"name": "HSE06, without phonons or spin–orbit coupling", "program": "dft", "known_error": "In our tests HSE06 closed several narrow gaps, of up to 0.3 eV, and an optical one of 0.75 eV. A zero can also be false where the real crystal has a lower symmetry."}, "notes": ["The calculation keeps the crystal's symmetry, so it could miss a gap that needs orbitals or charges to order, or atoms to pair."], "structure": {"cell": {"a": 5.509, "b": 9.544, "c": 5.518, "beta": 109.42}, "sites": [["Sc", "4i", 0.2533, 0, 0.7605], ["Sc", "8j", 0.2462, 0.1665, 0.2391], ["C", "2a", 0, 0, 0], ["O", "2d", 0, 0.5, 0.5], ["O", "4h", 0, 0.167, 0.5], ["N", "4g", 0, 0.3334, 0]], "relaxed_in": "r²SCAN", "starting_structure": "a calculated one from the Alexandria database"}, "values": {"band_gap_eV": 0.0}, "ground_state": {"method": "r²SCAN", "program": "dft", "energy_above_hull_meV_per_atom": 0, "band_gap_eV": 0.0, "magnetic_order": "none"}, "run_times": {"this_property": ["HSE06 single point with band energies (12 atoms, 5×5×5 k-mesh, bands at 7 k-points): 2.5 min on 16 vCPUs (AMD EPYC)."]}}